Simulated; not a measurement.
{"formula": "ScZrAl4", "space_group": "F-43m", "property": "relaxed structure and formation energy", "method": {"name": "r²SCAN", "program": "dft", "known_error": "On alloys and other crystals with few anions or none in our tests, it missed measured formation enthalpies by 0.05 eV per atom and volumes by 1.5% on average. Its competing phases and elements may have used any of our builds. Put on one zero, their energies agreed within 0.13 meV per atom in nine of ten, but about one magnetic run in fifty ended in another state."}, "notes": ["A learned potential took the relaxation's first steps, and DFT finished it. No distortion of lower symmetry was looked for, except any that an order of spins or orbitals brings, so the crystal may be unstable against one.", "The hull is built from a list of measured and predicted phases of these elements, in the same method. Most of those were relaxed by a learned potential and then loosely by DFT, which in a few left the potential's cell as it was.", "In our tests the cohesive energies of 22 transition metals missed by 0.4 eV per atom on average, and a compound carries its elements' errors in proportion.", "The states at the Fermi level are averaged over about 0.1 eV.", "The formation energy is relative to hcp Sc (ferromagnetic in r²SCAN, unlike the real metal; the moments lower that metal by about 40 meV per Sc atom), ω-Zr (lower in r²SCAN than its usual form) and fcc Al.", "Our list of phases has no other structure of this formula, so none was compared."], "structure": {"cell": {"a": 7.523}, "sites": [["Sc", "4a", 0, 0, 0], ["Zr", "4c", 0.25, 0.25, 0.25], ["Al", "16e", 0.6249, 0.6249, 0.6249]], "relaxed_in": "r²SCAN", "before_relaxation": {"source": "a calculated one from the Alexandria database", "space_group": "F-43m", "cell": {"a": 7.548}, "sites": [["Sc", "4a", 0, 0, 0], ["Zr", "4c", 0.25, 0.25, 0.25], ["Al", "16e", 0.625, 0.625, 0.625]]}}, "values": {"formation_energy_eV_per_atom": -0.567, "energy_above_hull_meV_per_atom": 2, "cohesive_energy_eV_per_atom": 4.58, "band_gap_eV": 0.0, "states_at_fermi_level_per_eV_per_atom": 0.33, "unenhanced_sommerfeld_coefficient_mJ_per_K2_per_mol_of_atoms": 0.78, "density_g_per_cm3": 3.81, "volume_Å3_per_atom": 17.74, "magnetic_order": "none", "dimensions_of_bonding": 3, "is_polar": false, "nearest_neighbours_Å": {"Al–Al": 2.66, "Sc–Al": 3.12, "Zr–Al": 3.12}, "neighbours": {"Sc": "12 Al at 3.12 Å and 4 Zr at 3.26 Å", "Zr": "12 Al at 3.12 Å and 4 Sc at 3.26 Å", "Al": "6 Al at 2.66 Å, 3 Zr at 3.12 Å and 3 Sc at 3.12 Å [icosahedron]"}, "lowest_mixture_of_other_formulas": [{"formula": "Sc3ZrAl8", "space_group": "R3m", "share_of_atoms": 0.667, "formation_energy_eV_per_atom": -0.55, "structure_is_from": "Alexandria"}, {"formula": "ZrAl2", "space_group": "P6_3/mmc", "share_of_atoms": 0.333, "formation_energy_eV_per_atom": -0.607, "structure_is_from": "the Materials Project"}], "energy_above_that_mixture_meV_per_atom": 2}, "notes_on_the_results": {"notes": ["The relaxed crystal is itself among the listed phases, one from Alexandria.", "No lower state came from starting with parallel or opposed spins."]}, "run_times": {"relaxation_and_ground_state": ["The learned potential PET-MAD, first guess at the structure, which DFT may not use (6 atoms): 15 s on 4 vCPUs (AMD EPYC).", "r²SCAN single point, 10 runs: from 5 s (6 atoms, 7×7×7 k-mesh, light settings) to 23 s (12 atoms, 256 k-points, spin-polarised, light settings) on 4 vCPUs (AMD EPYC), summing to 93 s.", "r²SCAN relaxation (6 atoms, 7×7×7 k-mesh, 5 steps): 8 s on 4 vCPUs (AMD EPYC).", "r²SCAN single point with band energies (6 atoms, 432 k-points, bands at 83 k-points): 8 s on 4 vCPUs (AMD EPYC).", "Together these used 8.3 vCPU-minutes."]}}